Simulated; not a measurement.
{"series": "On amorphous SiO₂ with 1.4 free OH per nm², one Si atom takes one tfac after another", "what_changes": "their number", "about": "These values are gathered from the members' own records, and the series may have further members that aren't given here. A pair of members is compared in the methods that have both. The methods disagree on it if two put it in opposite orders, each by more than any stated margin, and it's otherwise too close to tell if one is within that margin. Signs are counted likewise. A percentage is null where the mean size is within the margin. Agreement between methods doesn't show that they're right.", "quantities": [{"quantity": "the energy to take up the last ligand from its acid, in eV", "methods_and_checks": ["A model of a step in thermal atomic layer etching. Materials and reagents are varied systematically, so this pair needn't be a known or workable etch. Each value is the energy of its equation's right side less the left, so a large positive one is a very unfavourable step. What isn't in square brackets is a gas. Each gas is the one written molecule, though some would condense or form dimers, as those of Al and Ga do strongly. Plane-wave PAW DFT, with no zero-point terms. Learned potentials proposed the structures, r²SCAN+rVV10 converged them, and any other method is a single point on those. RPBE has no dispersion term, so can put a state that dispersion binds, as it does a large adsorbed molecule, far too high. This sort missed our check against whether acetylacetone etches oxide powders continuously, a little or not at all, which tests only an order. Over 9 cases, the energy of an atom's whole removal from one flat face in r²SCAN+rVV10 put 7 of 20 like pairs (35%) in the measured order, where the mark was 75% and chance gives 50%. So these energies alone don't tell which oxides an acid etches. No other acid was tested. Split afterwards, 4 of 6 pairs of one valence were right, but only 3 of the other 14. The likely reason is that these energies lack the entropy of the gas that is used up, and so favour a metal that takes more ligands. With two or more ligands on the atom, one search alone can miss a far lower form. "], "members": [{"member": "1", "note": "[surface] + Htfac → [Si with 1 tfac, 1 H]. tfac is trifluoroacetylacetonate. The reacting Si is in a strained three-membered ring, so it's probably more reactive than most of a silica surface. The whole face can rebuild to a lower form. Its own record lists a doubt.", "r²SCAN+rVV10": -2.35, "HSE06-D3(BJ)": -2.3, "rev-vdW-DF2": -1.97, "RPBE": -0.6, "ωB97M-V": -2.31}, {"member": "2", "note": "[Si with 1 tfac, 1 H] + Htfac → [Si with 2 tfac, 2 H]. With 2 tfac, the Si atom has moved 2.5 Å from its site, and is already partly removed. tfac is trifluoroacetylacetonate. By a learned potential, the surface with 2 tfac on its Si atom and 2 H on its O atoms is metastable by about 0.4 eV. The reacting Si is in a strained three-membered ring, so it's probably more reactive than most of a silica surface. The whole face can rebuild to a lower form. Its own record lists a doubt.", "r²SCAN+rVV10": -0.63, "HSE06-D3(BJ)": -0.56, "rev-vdW-DF2": -0.46, "RPBE": 0.44, "ωB97M-V": -0.75}, {"member": "3", "note": "[Si with 2 tfac, 2 H] + Htfac → [Si with 3 tfac, 3 H]. With 2 tfac, the Si atom has moved 2.5 Å from its site, and is already partly removed. On the surface SiC₁₅H₁₂O₆F₉ is held as a cation, with a Bader charge of +0.9. With 3 tfac, 1 of the surface's own O has changed site. That state's energy includes this, on which the methods can differ much. With 3 tfac, the Si atom has moved 5.0 Å from its site, and is already partly removed. tfac is trifluoroacetylacetonate. By a learned potential, the surface with 3 tfac on its Si atom and 3 H on its O atoms is metastable by about 0.6 eV. The reacting Si is in a strained three-membered ring, so it's probably more reactive than most of a silica surface. The whole face can rebuild to a lower form. Its own record lists a doubt.", "r²SCAN+rVV10": -0.98, "HSE06-D3(BJ)": -0.9, "rev-vdW-DF2": -0.88, "RPBE": 0.08, "ωB97M-V": -1.04}, {"member": "4", "note": "[Si with 3 tfac, 3 H] + Htfac → [Si with 4 tfac, 4 H]. On the surface SiC₁₅H₁₂O₆F₉ is held as a cation, with a Bader charge of +0.9. With 3 tfac, 1 of the surface's own O has changed site. That state's energy includes this, on which the methods can differ much. With 3 tfac, the Si atom has moved 5.0 Å from its site, and is already partly removed. With 4 tfac, 1 of the surface's own O has changed site. That state's energy includes this, on which the methods can differ much. With 4 tfac, the Si atom has moved 3.9 Å from its site, and is already partly removed. tfac is trifluoroacetylacetonate. By a learned potential, the surface with 3 tfac on its Si atom and 3 H on its O atoms is metastable by about 0.6 eV. The reacting Si is in a strained three-membered ring, so it's probably more reactive than most of a silica surface. The whole face can rebuild to a lower form. Its own record lists a doubt.", "r²SCAN+rVV10": -0.22, "HSE06-D3(BJ)": 0.0, "rev-vdW-DF2": -0.11, "RPBE": 0.83, "ωB97M-V": -0.17}], "agreement": {"margin": 0.03, "all methods but RPBE": {"on_each_member's_sign": {"agree": 3, "disagree": 0, "too_close_to_tell": 1}, "on_each_pair's_order": {"agree": 6, "disagree": 0}}, "all methods": {"on_each_member's_sign": {"agree": 1, "disagree": 3}, "on_each_pair's_order": {"agree": 6, "disagree": 0}}, "HSE06-D3(BJ) against r²SCAN+rVV10": {"on_each_member's_sign": {"agree": 3, "disagree": 0, "too_close_to_tell": 1}, "on_each_pair's_order": {"agree": 6, "disagree": 0}, "mean_difference": 0.105, "mean_absolute_difference_as_percent_of_the_mean_size": 10.0, "mean_absolute_difference_in_changes_between_members_as_percent_of_their_mean_size": 7.7}, "rev-vdW-DF2 against r²SCAN+rVV10": {"on_each_member's_sign": {"agree": 4, "disagree": 0}, "on_each_pair's_order": {"agree": 6, "disagree": 0}, "mean_difference": 0.19, "mean_absolute_difference_as_percent_of_the_mean_size": 18.2, "mean_absolute_difference_in_changes_between_members_as_percent_of_their_mean_size": 13.4}, "ωB97M-V against r²SCAN+rVV10": {"on_each_member's_sign": {"agree": 4, "disagree": 0}, "on_each_pair's_order": {"agree": 6, "disagree": 0}, "mean_difference": -0.0225, "mean_absolute_difference_as_percent_of_the_mean_size": 6.5, "mean_absolute_difference_in_changes_between_members_as_percent_of_their_mean_size": 9.1}, "RPBE against r²SCAN+rVV10": {"on_each_member's_sign": {"agree": 1, "disagree": 3}, "on_each_pair's_order": {"agree": 6, "disagree": 0}, "mean_difference": 1.23, "mean_absolute_difference_as_percent_of_the_mean_size": 117.9, "mean_absolute_difference_in_changes_between_members_as_percent_of_their_mean_size": 31.3}}}]}